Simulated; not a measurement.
{"formula": "Rb2ZnPu3O12", "space_group": "P-1", "property": "Bader charges", "method": {"name": "r²SCAN+U (U = 1 eV on Pu), with Bader's analysis of the density", "program": "our DFT code", "known_error": "In our tests on over 100 crystals, our DFT code's and VASP's mean charges of an element differed by 0.01 e in the median, and by about 0.3 e at most, in perchlorates, where our DFT code's match a calculation with all the electrons."}, "notes": ["Sites are numbered by element in the order of the structure's list, and are given only where an element's atoms differ by 0.05 e or more.", "A Bader charge is not an oxidation state: in a salt it's usually smaller, and in an alloy it also counts how the atoms share the space.", "Our own script averages the atoms' charges, and gives any maximum of the density on a bond between two like atoms of a non-metal or metalloid to those atoms.", "The values leave out spin–orbit coupling.", "The remaining notes are on the crystal's structure and ground state.", "With spin–orbit coupling a gap in r²SCAN+U is usually too narrow, so it needn't be nearer the real one than the gap without.", "r²SCAN+U can choose the wrong magnetic order, or give one to a crystal that really has none.", "With a U, an order of the f orbitals can distort a crystal far more than it really does."], "caution": "The crystal's structure or ground state is in some doubt; see the notes after the results.", "structure": {"cell": {"a": 7.289, "b": 7.33, "c": 7.368, "alpha": 65.01, "beta": 64.63, "gamma": 64.95}, "sites": [["Rb", "2i", 0.3646, 0.3882, 0.3574], ["Zn", "1a", 0, 0, 0], ["Pu", "1b", 0, 0, 0.5], ["Pu", "1c", 0, 0.5, 0], ["Pu", "1d", 0.5, 0, 0], ["O", "2i", 0.0485, 0.073, 0.6841], ["O", "2i", 0.0549, 0.663, 0.6965], ["O", "2i", 0.0699, 0.6866, 0.0524], ["O", "2i", 0.3006, 0.9334, 0.3512], ["O", "2i", 0.3236, 0.9459, 0.9236], ["O", "2i", 0.3295, 0.3185, 0.9338]], "relaxed_in": "r²SCAN+U (U = 1 eV on Pu)", "starting_structure": "a calculated one from the Alexandria database"}, "values": {"mean_charges_e": {"Rb": 0.93, "Zn": 1.48, "Pu": 2.77, "O": -0.97}, "charges_of_unlike_sites_e": {"Pu1": 2.79, "Pu2": 2.79, "Pu3": 2.72, "O1": -0.92, "O2": -1.01, "O3": -0.93, "O4": -0.98, "O5": -0.93, "O6": -1.05}, "mean_basin_volumes_Å3": {"Rb": 31.0, "Zn": 8.4, "Pu": 13.5, "O": 16.1}}, "ground_state": {"method": "r²SCAN+U", "program": "our DFT code", "energy_above_hull_meV_per_atom": 91, "magnetic_order": "ferrimagnetic", "kind_of_order_is_decided_in_this_method": false}, "notes_on_the_results": {"notes": ["The remaining notes are on the crystal's structure and ground state.", "The crystal's relaxation began in space group R-3m with 18 atoms in the primitive cell, and didn't keep that symmetry.", "The ground state's moments on plutonium are the spins alone, without the orbital moments that spin–orbit coupling brings. The real moments on plutonium, and their order, may be quite different, or they may vanish.", "The magnetic order is undecided, since the lowest states are too close to rank with confidence.", "The gap depends on the order: in r²SCAN+U and on the same k-points, another state, with opposed spins and no net moment, has a gap that is 0.05 eV wider."]}, "run_times": {"this_property": ["Our DFT code, r²SCAN+U single point with Bader charges (18 atoms, 144 k-points, spin-polarised): 2.8 min on 16 vCPUs (Intel Xeon)."]}}